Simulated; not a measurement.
{"formula": "Rb2YbCdAs2", "space_group": "P-4m2", "property": "effective masses", "method": {"name": "r²SCAN+rVV10 without spin–orbit coupling or phonons, as the bare bands' conductivity masses, averaged over each edge's carriers at 300 K", "program": "The DFT code and BoltzTraP2 26.3.1"}, "notes": ["A carrier's mass is the harmonic mean over directions.", "The distance to the next band is the least at one k-point, among the states within 0.1 eV of the edge.", "Spin–orbit coupling on its heavy atoms can change the masses markedly.", "Values are capped at 50 mₑ. A heavier mass is only rough, and the interpolation's noise can make it far too light.", "Coordinates of k are in the reciprocal axes of the conventional cell.", "The remaining notes are on the crystal's structure and ground state.", "r²SCAN binds trivalent Yb too weakly, by about 0.6 eV for each Yb atom beyond its usual error, and divalent YbCl₂ by 0.4, in our tests against measurement.", "r²SCAN puts ytterbium's filled 4f states too high, so the real gap may be much wider than r²SCAN's.", "With spin–orbit coupling a gap in r²SCAN+rVV10 is usually too narrow, so it needn't be nearer the real one than the gap without."], "caution": "Some of these results are doubtful; see the notes after them.", "structure": {"cell": {"a": 4.741, "c": 8.159}, "sites": [["Rb", "2g", 0, 0.5, 0.3614], ["Yb", "1a", 0, 0, 0], ["Cd", "1b", 0.5, 0.5, 0], ["As", "2g", 0, 0.5, 0.8064]], "relaxed_in": "r²SCAN+rVV10", "starting_structure": "a calculated one from the Open Quantum Materials Database"}, "values": {"electron_mass_mₑ": 0.6, "electron_masses_by_direction_mₑ": {"in the ab plane": 0.56, "along c": 0.71}, "electron_density_of_states_mass_mₑ": 0.65, "effective_density_of_conduction_states_at_300_K_per_cm3": 1.3e+19, "conduction_bottom_at": "Γ", "distance_to_the_next_conduction_band_eV": 0.65, "hole_mass_mₑ": "over 50", "hole_masses_by_direction_mₑ": {"in the ab plane": "over 50", "along c": "over 50"}, "hole_density_of_states_mass_mₑ": "over 50", "valence_top_at": "near k = (0.17, 0.17, 0.01)", "distance_to_the_next_valence_band_eV": 0.0}, "ground_state": {"method": "r²SCAN+rVV10", "program": "dft", "energy_above_hull_meV_per_atom": 0, "magnetic_order": "none"}, "notes_on_the_results": {"notes": ["Holes, whose edge lies at a point near k = (0.17, 0.17, 0.01): 68 mₑ in the ab plane and 990 along c, with a harmonic mean of 99. Their density-of-states mass, with all bands and valleys, is 54 mₑ. At the edge's own wavevector, the next band lies 0.05 eV lower. Among the states within 0.1 eV of the edge, that vertical distance falls to zero.", "HSE06 puts the valence top at Z, so the holes' masses may differ from these.", "The gap of these bands, 0.14 eV, is well under HSE06's, 0.99, so their edges may be other states than the real ones, or have other shapes.", "r²SCAN+rVV10 puts ytterbium's filled 4f states too high, so the holes here may be theirs where a real crystal's aren't.", "The remaining notes are on the crystal's structure and ground state.", "Spin–orbit coupling takes the ground state's density of states at the Fermi level from 0.00 to 1.48 per eV per atom."], "on_the_method": {"known_error": "We have no test on bands as narrow as its holes', whose masses depend strongly on the functional, and whose real carriers often hop as small polarons."}}, "run_times": {"this_property": ["r²SCAN+rVV10 single point with band energies, 4 runs (6 atoms, 128 k-points): from 14 s (bands at 1 k-point) to 52 s (bands at 128 k-points) on 4 vCPUs (Intel Xeon), summing to 1.9 min.", "r²SCAN+rVV10 single point with band energies, 2 runs (6 atoms, 128 k-points, bands at 320 k-points): 14 to 22 s each on 16 vCPUs.", "BoltzTraP2, band interpolation and Boltzmann transport (6 atoms, 8 bands, 211 irreducible k-points): 7 s on 4 vCPUs (AMD EPYC).", "Together these used 18 vCPU-minutes."]}}